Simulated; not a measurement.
{"formula": "CaInGaF6", "space_group": "P312", "property": "electronic permittivity and Born charges", "method": {"name": "HSE06 perturbation theory, with the ions held, on the structure from r²SCAN", "program": "dft", "known_error": "In our tests of HSE06 on 19 crystals without moments, the electronic permittivity was typically 2% from the measured one, and at worst 35% too low."}, "notes": ["The indices and the reflectance, at normal incidence, hold well below the gap and above the vibrations, and the polarisability is by Clausius and Mossotti's relation. A single permittivity is a mean over directions, and the single index and the reflectance follow from the mean electronic permittivity. The principal indices are listed lowest first, and the birefringence is their spread.", "Tensors have x along a and y in the plane of a and b, and a Born tensor is that of the atom at its site's listed position, with a row for each direction of the field.", "The structure's stability wasn't tested in HSE06.", "The remaining notes are on the crystal's structure and ground state.", "The gap of a halide in r²SCAN is typically 25 to 35% too narrow, by our tests."], "values": {"electronic_permittivity": 2.32, "refractive_index": 1.52, "principal_refractive_indices": [1.519, 1.525, 1.525], "birefringence": 0.006, "reflectance_below_the_gap": 0.043, "electronic_polarisability_Å3_per_formula_unit": 11.4, "electronic_permittivity_tensor": [[2.33, 0, 0], [0, 2.33, 0], [0, 0, 2.31]], "born_charges_e": [{"site": "Ca", "mean": 2.36, "tensor": [[2.55, 0, 0], [0, 2.55, 0], [0, 0, 2.0]]}, {"site": "In", "mean": 1.67, "tensor": [[1.53, 0, 0], [0, 1.53, 0], [0, 0, 1.94]]}, {"site": "Ga", "mean": 3.12, "tensor": [[3.17, 0, 0], [0, 3.17, 0], [0, 0, 3.03]]}, {"site": "F", "mean": -1.19, "tensor": [[-1.11, -0.04, 0.15], [-0.1, -1.3, -0.48], [0.09, -0.47, -1.16]]}]}, "structure": {"cell": {"a": 5.667, "c": 5.632}, "sites": [["Ca", "1a", 0, 0, 0], ["In", "1d", "1/3", "2/3", 0.5], ["Ga", "1e", "2/3", "1/3", 0], ["F", "6l", 0.3794, 0.0661, 0.8098]], "relaxed_in": "r²SCAN", "starting_structure": "a calculated one from the Alexandria database"}, "ground_state": {"method": "r²SCAN", "program": "dft", "energy_above_hull_meV_per_atom": 69, "magnetic_order": "none"}, "run_times": {"this_property": ["HSE06 single point (9 atoms, 3×3×3 k-mesh): 5 s on 16 vCPUs (AMD EPYC).", "HSE06 DFPT permittivity and Born charges with their ground state (9 atoms, 3×3×3 k-mesh, further k-points of its own for the field's response): 16 s on 16 vCPUs (AMD EPYC).", "Together these used 5.6 vCPU-minutes."]}}